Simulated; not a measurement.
{"formula": "Ca2MnCl6", "space_group": "Pnnm", "property": "effective masses", "method": {"name": "r²SCAN+U+rVV10 without spin–orbit coupling or phonons, as the bare bands' conductivity masses, averaged over each edge's carriers at 300 K", "program": "The DFT code and BoltzTraP2 26.3.1"}, "notes": ["A carrier's mass is the harmonic mean over directions.", "The distance to the next band is the least at one k-point, among the states within 0.1 eV of the edge.", "A density-of-states mass is that of one band with both spins which would hold as many carriers.", "The moments are held in their order, which a real crystal may have lost at 300 K. Another order, even of nearly the same energy, can halve or double a heavy mass.", "Values are capped at 50 mₑ. A heavier mass is only rough, and the interpolation's noise can make it far too light.", "These masses can depend strongly on the U, and with the same U two codes differed by a quarter in one of our tests. Real carriers in such a crystal may hop as small polarons, which are left out.", "Coordinates of k are in the reciprocal axes of the conventional cell.", "The remaining notes are on the crystal's structure and ground state.", "In our tests on five chlorides and bromides, the gap in r²SCAN with a U was up to 1.5 eV too narrow.", "r²SCAN+U+rVV10 can choose the wrong magnetic order, or give one to a crystal that really has none."], "caution": "Some of these results are doubtful; see the notes after them.", "structure": {"cell": {"a": 6.133, "b": 6.725, "c": 11.442}, "sites": [["Ca", "4e", 0, 0, 0.1781], ["Mn", "2c", 0, 0.5, 0], ["Cl", "4g", 0.2253, 0.1837, 0], ["Cl", "8h", 0.2383, 0.661, 0.1566]], "relaxed_in": "r²SCAN+U+rVV10 (U = 1.7 eV on Mn)", "starting_structure": "a guess, made by putting other elements into another crystal's structure, and relaxing or resizing it with learned potentials"}, "values": {"electron_mass_mₑ": 3.4, "electron_masses_by_direction_mₑ": {"along b": 2.4, "along c": 3.1, "along a": 6.6}, "electron_density_of_states_mass_mₑ": 3.6, "effective_density_of_conduction_states_at_300_K_per_cm3": 1.7e+20, "conduction_bottom_at": "Γ", "distance_to_the_next_conduction_band_of_its_spin_eV": 0.0, "distance_to_the_conduction_bottom_of_the_other_spin_eV": 0.42, "hole_mass_mₑ": 6.7, "hole_masses_by_direction_mₑ": {"along b": 3.5, "along a": 6.7, "along c": "over 50"}, "hole_density_of_states_mass_mₑ": 8.9, "effective_density_of_valence_states_at_300_K_per_cm3": 6.7e+20, "valence_top_at": "near k = (0.3, 0.13, 0.5)", "distance_to_the_next_valence_band_of_its_spin_eV": 0.0, "distance_to_the_valence_top_of_the_other_spin_eV": 0.88}, "ground_state": {"method": "r²SCAN+U+rVV10", "program": "dft", "energy_above_hull_meV_per_atom": 16, "magnetic_order": "ferromagnetic", "kind_of_order_is_decided_in_this_method": false}, "notes_on_the_results": {"notes": ["Holes, whose edge lies at a point near k = (0.3, 0.13, 0.5): 3.52 mₑ along b, 6.74 along a and 70 along c, with a harmonic mean of 6.72. Their density-of-states mass, that of one band with both spins which would hold as many carriers as all their valleys do, is 8.91 mₑ. At the edge's own wavevector, the next band of its spin lies 0.04 eV lower. Among the states within 0.1 eV of the edge, that vertical distance falls to zero. The other spin's edge lies about 0.88 eV lower.", "HSE06 puts the conduction bottom at zone-boundary point k = (0, 0.5, 0.5), so the electrons' masses may differ from these.", "HSE06 puts the valence top at zone-boundary point k = (0.5, 0, 0.5), so the holes' masses may differ from these.", "The remaining notes are on the crystal's structure and ground state.", "The crystal's relaxation began in space group P2_1/c with 18 atoms in the primitive cell, and ended within 0.03 Å of the higher symmetry of space group Pnnm.", "The magnetic order is undecided, since the lowest states are too close to rank with confidence.", "The gap depends on the order: in r²SCAN+U+rVV10 and on the same k-points, another state, with opposed spins and no net moment, has a gap that is 0.10 eV wider."], "on_the_method": {"known_error": "We have no test on magnets or on bands as narrow as its electrons' and holes', whose masses depend strongly on the functional and the U, and whose real carriers often hop as small polarons."}}, "run_times": {"this_property": ["r²SCAN+U+rVV10 single point with band energies, 7 runs (18 atoms, 80 k-points, spin-polarised): from 17 s (bands at 5 k-points) to 1.9 min (bands at 320 k-points) on 16 vCPUs, summing to 5.7 min.", "BoltzTraP2, band interpolation and Boltzmann transport (18 atoms, 11 bands, 538 irreducible k-points): 17 s on 4 vCPUs (Intel Xeon).", "Together these used 92 vCPU-minutes."]}}